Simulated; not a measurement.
{"formula": "CdCr2O4", "space_group": "Fd-3m", "property": "the electronic and static permittivities, Born charges and optical vibrations at Γ", "method": {"name": "the dielectric response, starting from the crystal as relaxed in r²SCANh", "program": "our DFT code", "run_in": "r²SCAN, with HSE06's ε∞", "as_run": ["A magnet's response isn't set up here in r²SCANh, so the crystal was relaxed again in r²SCAN. Its cell is then 0.7% larger, and its gap on the k-mesh is 2.27 eV."], "in_general": "Perturbation theory gives the electronic permittivity and, except in most magnets, the Born charges. Where it can't take the ground state's functional, another stands in. Harmonic vibrations give the ions' part. Against measurements, r²SCAN's electronic permittivity was typically 5% off (HSE06's 2%), at worst 31% high or 66% low, and the top frequency 3%. Across 120 crystals, r²SCAN's static permittivity was typically 4% off below 20, and 21% above. Our DFT code gives the electrons' response and force constants. A repeat uses VASP. Our own scripts take slopes where runs give only forces or Berry phases, impose symmetry and sum rules, find the modes, and apply Gonze and Lee's formulas."}, "notes": ["A magnet's response isn't set up here in r²SCANh, so the crystal was relaxed again in r²SCAN. Its cell is then 0.7% larger, and its gap on the k-mesh is 2.27 eV."], "caution": "Some of these results are doubtful; see the notes after them.", "structure": {"origin_choice": 2, "cell": {"a": 8.591}, "sites": [["Cd", "8a", 0.125, 0.125, 0.125], ["Cr", "16d", 0.5, 0.5, 0.5], ["O", "32e", 0.2685, 0.2685, 0.2685]], "relaxed_in": "r²SCANh", "starting_structure": "a measured one from the Crystallography Open Database"}, "values": {"electronic_permittivity": "4.47 (in HSE06, on the structure from r²SCAN)", "static_permittivity": 10.0, "refractive_index": "2.114 (in HSE06, on the structure from r²SCAN)", "birefringence": "0 (in HSE06, on the structure from r²SCAN)", "lowest_optical_vibration_at_Γ_in_cm⁻¹": "131 (in r²SCAN)", "highest_vibration_at_Γ_without_the_longitudinal_shift_in_cm⁻¹": "691 (in r²SCAN)", "highest_vibration_at_Γ_with_the_longitudinal_shift_in_cm⁻¹": 691}, "notes_on_the_results": {"notes": ["Our DFT code calculated the vibrations at Γ and the Born charges in r²SCAN, from the forces and the Berry phases with atoms moved, for the relaxed crystal, in its magnetic order and averaged over that order's domains. Perturbation theory here doesn't take that functional with spin, so the electronic permittivity is HSE06's, on the same structure. The field's k-mesh was a little too coarse. So the response is corrected by half of the change that PBEsol+U shows from that mesh to a converged one, since HSE06's electronic permittivity changed by about that share in our tests. Uncorrected, its mean is 4.45. In our tests HSE06's electronic permittivity was 5% below the measured one in MnO, and 7 to 25% below PBEsol+U's in four oxides.", "Electronic permittivity ε∞, with the ions held: 4.47. Well below the gap and above the vibrations, the mean gives a refractive index of 2.114.", "Born charges in e, as means over directions: Cd +2.39, Cr +3.09 (principal values +2.33, +2.33 and +4.62), O −2.14.", "Static permittivity, with the ions free and the cell held: 9.99. Of the 5.52 that the ions add to the mean, 3.41 comes from the vibration at 452 cm⁻¹ (kinetic energy 67% O and 33% Cr), 0.84 from that at 151 cm⁻¹ (52% Cd, 31% Cr and 17% O) and 0.77 from that at 362 cm⁻¹ (85% Cr). The polar vibrations' mean frequency, weighted by what each adds and taken over inverse squares, is 301 cm⁻¹.", "Optical vibrations at Γ, without the longitudinal shift, in cm⁻¹: 131 (×3), 151* (×3), 199 (×3), 304 (×2), 362* (×3), 398 (×3), 414 (×3), 440 (×2), 452* (×3), 457 (×2), 458, 490 (×3), 593 (×3), 597* (×3), 662, 691. Those marked * are infrared-active. The lowest one's kinetic energy is 96% Cd, and the highest one's 100% O. With the field that a long polar wave brings, the polar vibrations reach 688 cm⁻¹ at most, so the highest frequency is still the 691 of one that isn't polar.", "For comparison, the crystal was relaxed again and calculated wholly in PBEsol, with a U of 2.8 eV on Cr. Its volume there is 0.4% smaller. That gives a mean electronic permittivity of 5.44 and a static one of 10.5, with the lowest vibration at 128 cm⁻¹."], "on_the_method": {"caveats": ["Our DFT code calculated the vibrations at Γ and the Born charges in r²SCAN, from the forces and the Berry phases with atoms moved, for the relaxed crystal, in its magnetic order and averaged over that order's domains. Perturbation theory here doesn't take that functional with spin, so the electronic permittivity is HSE06's, on the same structure. The field's k-mesh was a little too coarse. So the response is corrected by half of the change that PBEsol+U shows from that mesh to a converged one, since HSE06's electronic permittivity changed by about that share in our tests. Uncorrected, its mean is 4.45. In our tests HSE06's electronic permittivity was 5% below the measured one in MnO, and 7 to 25% below PBEsol+U's in four oxides."]}}, "run_times": {"this_calculation": ["Our DFT code, r²SCAN single point (28 atoms, 36 k-points, spin-polarised): 60 s on 4 vCPUs (Intel Xeon).", "Our DFT code, r²SCAN single point (28 atoms, 108 k-points, spin-polarised): 30 s on 16 vCPUs (AMD EPYC).", "Our DFT code, r²SCAN relaxation (28 atoms, 36 k-points, spin-polarised, 4 steps): 38 s on 16 vCPUs (AMD EPYC).", "Our DFT code, r²SCAN single point with band energies, 3 runs (28 atoms, 108 k-points, spin-polarised): from 32 s (bands at 12 k-points) to 61 s (bands at 45 k-points) on 16 vCPUs (AMD EPYC), summing to 2.6 min.", "Our DFT code, r²SCAN finite-difference Γ-point phonons with their ground state (28 atoms, 64 k-points, spin-polarised): 12 min on 16 vCPUs (AMD EPYC).", "Our DFT code, r²SCAN single point with Berry-phase polarisation, 17 runs (28 atoms, 100 k-points, spin-polarised): 56 s to 6.0 min each on 16 vCPUs, summing to 45 min.", "Our DFT code, HSE06 single point (28 atoms, 18 k-points, spin-polarised): 2.6 min on 16 vCPUs (AMD EPYC).", "Our DFT code, HSE06 DFPT permittivity and Born charges with their ground state (28 atoms, 18 k-points, spin-polarised): 20 min on 32 vCPUs (Intel Xeon).", "Our DFT code, PBEsol+U single point, 3 runs (28 atoms, spin-polarised): from 26 s (36 k-points) to 67 s (108 k-points) on 4 vCPUs (AMD EPYC), summing to 2.5 min.", "Our DFT code, PBEsol+U single point with band energies, 4 runs (28 atoms, 108 k-points, spin-polarised): from 32 s to 68 s (both of those: bands at 28 k-points) on 16 vCPUs, summing to 3.6 min.", "Our DFT code, PBEsol+U DFPT permittivity and Born charges with their ground state, 2 runs (28 atoms, spin-polarised): 79 s (18 k-points) and 6.7 min (64 k-points, 64-point k-mesh for the field's response in a reduced basis) on 16 vCPUs.", "Our DFT code, PBEsol+U relaxation (28 atoms, 36 k-points, spin-polarised, 4 steps): 24 s on 16 vCPUs (AMD EPYC).", "Our DFT code, PBEsol+U DFPT Γ-point phonons, permittivity and Born charges with their ground state (28 atoms, 64 k-points, 64-point k-mesh for the field's response in a reduced basis, spin-polarised): 49 min on 16 vCPUs (Intel Xeon).", "Together these used 44 vCPU-hours."]}}